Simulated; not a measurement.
{"material": "amorphous Y₀.₉Ga₀.₁O₁.₅ on monolayer MoS₂", "family": "amorphous insulators on monolayer channels", "design": {"channel": "MoS2", "host": "Y", "guest": "Ga", "share": 0.1, "nitrogen": 0}, "what": "one cell of amorphous Y₀.₉Ga₀.₁O₁.₅", "formula": "Ga4Y36O60", "method": "Quenched from the melt with the learned potential PET-MAD, which also gave the vibrations, and relaxed with its cell in r²SCAN (our DFT code). The gap with vibrations is from one snapshot, so its difference from the gap at rest is noisy. A gap is at Γ. It passes over one filled level for every 20 anions, and up to as many empty ones that are spread over fewer than ten atoms. The optical permittivity is from r²SCAN in VASP.", "check_against_measurements": {"summary": "This method failed its check, against 20 barriers for holes by photoemission on MoS₂ and WS₂ of one or more layers. A change of insulator was 1.31 eV off (root mean square), where 0.5 was allowed and predicting no change gives 1.28. The values were 1.0 eV off, and the worst, one each of TiO₂ and ZnO, 2.5 eV. Three changes of channel on silica were 0.95 eV off, against 0.57. Six conduction edges by internal photoemission were from 0.4 eV too low to 1.4 eV too high. These figures are from before hydrogen was tethered to the anions in the melt. The channel's gap, which the barrier for electrons subtracts, is unchecked, as are the density, the permittivity and the bonds.", "properties": {}}, "caveats": ["By our own rule, a cell is partly crystallised if its cations' strongest Bragg peak is over half a perfect crystal's. Glassy ones have 0.15 to 0.4 of it, and some lie between.", "The hybrid's gaps of these glasses can miss those of real films by about 2 eV either way. Silica's is 9.9 eV against a measured 8.9 (Afanas'ev and Stesmans, 2000)."], "quench_ps": 13.8, "partly_crystallised": false, "density_g_cm3": 5.083, "optical_permittivity_zz": 3.83, "gap_ev": {"r2scan": 4.208, "hse06": 5.186, "dielectric_dependent_pbe0": 6.021, "dielectric_dependent_pbe0_with_vibrations": 5.964}, "cations": {"Ga": {"anions_around": 4.0, "median_bond_angstrom": 1.859}, "Y": {"anions_around": 6.167, "median_bond_angstrom": 2.286}}, "largest_force_left_ev_angstrom": 0.041, "structure_from_learned_potential": {"lattice_angstrom": [[11.338, 0.0, 0.0], [0.0, 11.338, 0.0], [0.0, 0.0, 11.338]], "sites_fractional": [["O", 0.7234, 0.4182, 0.9109], ["Y", 0.4135, 0.2665, 0.5285], ["Y", 0.3167, 0.2368, 0.8276], ["O", 0.5312, 0.0822, 0.1845], ["Y", 0.2654, 0.9549, 0.6006], ["O", 0.0483, 0.0803, 0.5171], ["Y", 0.0961, 0.7216, 0.7386], ["Y", 0.645, 0.1848, 0.3008], ["O", 0.3103, 0.1097, 0.4735], ["Y", 0.6155, 0.5786, 0.8894], ["Y", 0.8767, 0.0663, 0.1172], ["O", 0.4444, 0.9442, 0.6685], ["O", 0.5856, 0.6091, 0.0751], ["O", 0.1701, 0.3593, 0.886], ["O", 0.7533, 0.5077, 0.224], ["Y", 0.6024, 0.0146, 0.0055], ["O", 0.8341, 0.5053, 0.6927], ["O", 0.9507, 0.657, 0.2132], ["Y", 0.0151, 0.7169, 0.3951], ["O", 0.2326, 0.8591, 0.7822], ["O", 0.3884, 0.6218, 0.5789], ["Y", 0.743, 0.673, 0.6049], ["O", 0.3204, 0.3798, 0.3888], ["O", 0.4474, 0.629, 0.3211], ["O", 0.8685, 0.326, 0.468], ["O", 0.5995, 0.781, 0.5146], ["O", 0.1148, 0.8412, 0.2718], ["O", 0.1035, 0.3747, 0.2517], ["O", 0.3366, 0.3965, 0.6546], ["Y", 0.7013, 0.896, 0.3933], ["Y", 0.749, 0.3553, 0.0889], ["Y", 0.5878, 0.2885, 0.8384], ["O", 0.8027, 0.6571, 0.9528], ["O", 0.0824, 0.8995, 0.0295], ["O", 0.9022, 0.7572, 0.7126], ["O", 0.2065, 0.6388, 0.3703], ["Y", 0.18, 0.0024, 0.1606], ["O", 0.7854, 0.0357, 0.2877], ["Y", 0.708, 0.3785, 0.5814], ["Y", 0.414, 0.2327, 0.1035], ["O", 0.1054, 0.8221, 0.5597], ["O", 0.1175, 0.55, 0.6713], ["O", 0.5707, 0.0549, 0.4371], ["Y", 0.8993, 0.143, 0.4041], ["Ga", 0.4335, 0.518, 0.7005], ["O", 0.0062, 0.5334, 0.4452], ["Y", 0.2786, 0.5074, 0.9409], ["Y", 0.4669, 0.7423, 0.1392], ["Y", 0.4421, 0.8125, 0.8015], ["O", 0.2706, 0.6381, 0.1032], ["Y", 0.5881, 0.4863, 0.3212], ["Y", 0.0977, 0.29, 0.0496], ["O", 0.4294, 0.3864, 0.898], ["Y", 0.8474, 0.1455, 0.8258], ["O", 0.938, 0.4089, 0.0477], ["O", 0.5693, 0.3304, 0.1866], ["Y", 0.0892, 0.7197, 0.0898], ["Y", 0.7605, 0.6906, 0.1419], ["O", 0.4751, 0.1987, 0.6952], ["O", 0.6299, 0.7995, 0.2379], ["O", 0.6414, 0.7346, 0.7728], ["O", 0.0778, 0.6279, 0.9182], ["Y", 0.4156, 0.013, 0.3348], ["Y", 0.1177, 0.0127, 0.8792], ["O", 0.7118, 0.2224, 0.7047], ["O", 0.7916, 0.0282, 0.5347], ["Ga", 0.0891, 0.1897, 0.633], ["O", 0.0435, 0.1144, 0.2468], ["Y", 0.6065, 0.0541, 0.6437], ["Y", 0.9119, 0.5134, 0.8876], ["Y", 0.1785, 0.2256, 0.3616], ["Ga", 0.4633, 0.7139, 0.4667], ["Y", 0.9817, 0.424, 0.604], ["Y", 0.7957, 0.8375, 0.8581], ["O", 0.8502, 0.7897, 0.4692], ["O", 0.9463, 0.9812, 0.785], ["O", 0.285, 0.3812, 0.0956], ["O", 0.6881, 0.9977, 0.8158], ["Y", 0.2656, 0.4958, 0.2436], ["O", 0.232, 0.1292, 0.9955], ["O", 0.4815, 0.1557, 0.9407], ["Y", 0.9388, 0.9219, 0.5979], ["O", 0.9874, 0.1409, 0.9738], ["O", 0.3368, 0.8776, 0.2117], ["O", 0.355, 0.845, 0.4458], ["O", 0.5837, 0.4635, 0.7145], ["Ga", 0.2585, 0.7861, 0.3268], ["O", 0.4932, 0.8546, 0.9788], ["O", 0.7395, 0.1705, 0.002], ["O", 0.784, 0.9095, 0.0418], ["O", 0.6825, 0.5404, 0.4776], ["Y", 0.9245, 0.4419, 0.2955], ["O", 0.2005, 0.111, 0.7213], ["O", 0.5816, 0.3155, 0.4407], ["Y", 0.2303, 0.5065, 0.5251], ["O", 0.4086, 0.6181, 0.8303], ["O", 0.8275, 0.2562, 0.2395], ["O", 0.1383, 0.3136, 0.5365], ["O", 0.9704, 0.2569, 0.7181], ["O", 0.3, 0.1398, 0.237]]}, "structure_after_r2scan": {"lattice_angstrom": [[11.41, 0.001, 0.028], [0.001, 11.192, -0.012], [0.028, -0.012, 11.356]], "sites_fractional": [["O", 0.7252, 0.4158, 0.9087], ["Y", 0.4141, 0.2659, 0.5291], ["Y", 0.318, 0.2356, 0.8278], ["O", 0.5311, 0.0817, 0.1846], ["Y", 0.2652, 0.9532, 0.6015], ["O", 0.0468, 0.0831, 0.516], ["Y", 0.0939, 0.7236, 0.741], ["Y", 0.6455, 0.1848, 0.2994], ["O", 0.3098, 0.1092, 0.4739], ["Y", 0.6169, 0.5781, 0.8886], ["Y", 0.8783, 0.0673, 0.1165], ["O", 0.4439, 0.9434, 0.6677], ["O", 0.5874, 0.606, 0.075], ["O", 0.1723, 0.3589, 0.8877], ["O", 0.7532, 0.509, 0.2238], ["Y", 0.605, 0.0129, 0.008], ["O", 0.8311, 0.5051, 0.6908], ["O", 0.9492, 0.6583, 0.2144], ["Y", 0.0158, 0.7193, 0.3952], ["O", 0.2329, 0.8598, 0.7829], ["O", 0.3886, 0.6215, 0.58], ["Y", 0.7428, 0.6733, 0.6042], ["O", 0.3194, 0.3789, 0.392], ["O", 0.4466, 0.6305, 0.3218], ["O", 0.8662, 0.3263, 0.4665], ["O", 0.5985, 0.7825, 0.5149], ["O", 0.1182, 0.84, 0.2709], ["O", 0.1045, 0.3758, 0.2513], ["O", 0.3358, 0.3955, 0.657], ["Y", 0.7016, 0.8958, 0.3931], ["Y", 0.7483, 0.3577, 0.0886], ["Y", 0.5879, 0.2858, 0.8385], ["O", 0.8023, 0.6553, 0.9514], ["O", 0.081, 0.8998, 0.0304], ["O", 0.9013, 0.7569, 0.7122], ["O", 0.2051, 0.6367, 0.3722], ["Y", 0.1815, 0.0019, 0.1603], ["O", 0.7869, 0.0343, 0.2865], ["Y", 0.7069, 0.3774, 0.5804], ["Y", 0.4148, 0.2321, 0.1031], ["O", 0.1043, 0.8233, 0.5621], ["O", 0.1134, 0.5504, 0.6724], ["O", 0.571, 0.055, 0.4358], ["Y", 0.8988, 0.1434, 0.4029], ["Ga", 0.434, 0.5172, 0.7016], ["O", 0.0031, 0.5353, 0.4439], ["Y", 0.2793, 0.5082, 0.9423], ["Y", 0.4685, 0.7413, 0.1383], ["Y", 0.4421, 0.8135, 0.8025], ["O", 0.2696, 0.6387, 0.1046], ["Y", 0.5887, 0.4879, 0.3204], ["Y", 0.0993, 0.2908, 0.0517], ["O", 0.4297, 0.385, 0.8986], ["Y", 0.8473, 0.1469, 0.8258], ["O", 0.9377, 0.4098, 0.0481], ["O", 0.5696, 0.3313, 0.1859], ["Y", 0.0876, 0.7183, 0.0906], ["Y", 0.7609, 0.6924, 0.1401], ["O", 0.4763, 0.1981, 0.6955], ["O", 0.6288, 0.8007, 0.2365], ["O", 0.6421, 0.7353, 0.7722], ["O", 0.0765, 0.6277, 0.9188], ["Y", 0.416, 0.0127, 0.3349], ["Y", 0.1164, 0.0141, 0.8801], ["O", 0.7118, 0.2211, 0.7038], ["O", 0.7905, 0.029, 0.5342], ["Ga", 0.0886, 0.1914, 0.634], ["O", 0.0444, 0.115, 0.2455], ["Y", 0.6073, 0.0519, 0.6429], ["Y", 0.9125, 0.5108, 0.8855], ["Y", 0.1778, 0.2243, 0.3638], ["Ga", 0.4625, 0.7151, 0.4684], ["Y", 0.9786, 0.4262, 0.6005], ["Y", 0.7953, 0.8365, 0.8575], ["O", 0.8504, 0.791, 0.4694], ["O", 0.9475, 0.9816, 0.7846], ["O", 0.2859, 0.3809, 0.0957], ["O", 0.6891, 0.9983, 0.8163], ["Y", 0.267, 0.4941, 0.2457], ["O", 0.2324, 0.1283, 0.9955], ["O", 0.4828, 0.1524, 0.9411], ["Y", 0.9381, 0.9232, 0.5978], ["O", 0.988, 0.143, 0.9724], ["O", 0.3389, 0.877, 0.2108], ["O", 0.3536, 0.8443, 0.4448], ["O", 0.5831, 0.4628, 0.7148], ["Ga", 0.261, 0.7823, 0.324], ["O", 0.4964, 0.8522, 0.9793], ["O", 0.7406, 0.1696, 0.0041], ["O", 0.7854, 0.9076, 0.042], ["O", 0.6822, 0.5412, 0.4765], ["Y", 0.9245, 0.4441, 0.2921], ["O", 0.1994, 0.1121, 0.7207], ["O", 0.581, 0.3162, 0.4395], ["Y", 0.2299, 0.5069, 0.5289], ["O", 0.4093, 0.6183, 0.8311], ["O", 0.8275, 0.2566, 0.2376], ["O", 0.1366, 0.3163, 0.537], ["O", 0.969, 0.2589, 0.7181], ["O", 0.3001, 0.1399, 0.2376]]}, "run_times": ["r²SCAN and HSE06 on the channel in our DFT code, 2 runs (3 to 12 atoms): 8 to 30 s each on 16 vCPUs (AMD EPYC, Intel Xeon).", "melt, quench and vibrations of the glass with PET-MAD, 6 runs (100 atoms): 735 to 2,559 s each on 4 vCPUs (AMD EPYC, Intel Xeon).", "r²SCAN relaxation of the glass in our DFT code, 6 runs (100 atoms): 115 to 402 s each on 16 vCPUs (AMD EPYC, Intel Xeon).", "levels of the glass in our DFT code, once with HSE06 and twice with dielectric-dependent PBE0, 6 runs (100 atoms): 218 to 368 s each on 16 vCPUs (AMD EPYC).", "melt and quench of the film with PET-MAD, 16 runs (122 atoms): 1,410 to 2,651 s each on 4 vCPUs (AMD EPYC).", "relaxation of the sheet on the film with PET-MAD and D3, 16 runs (158 atoms): 392 to 1,080 s each on 4 vCPUs (AMD EPYC).", "r²SCAN+rVV10 relaxation of the stack in our DFT code, 16 runs (158 atoms): 68 to 136 s each on 16 vCPUs (AMD EPYC, Intel Xeon)."]}